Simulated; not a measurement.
{"material": "amorphous Ta₇₃Hf₁₉La₈ oxide", "nominal_atomic_percent": {"Hf": 5.71, "La": 2.41, "O": 69.92, "Ta": 21.95}, "how_its_cells_were_made": "The learned potential PET-MAD-S 1.6 cooled 6 melts of about 99 atoms (starting temperature 4100 to 4400 K) at 90 to 97 K/ps, with its pressure corrected to DFT's, to 45% of their starting temperature, and then to 300 K in a few ps. VASP, in r²SCAN+rVV10 without spin, then relaxed each glass's atoms and volume at 0 K. Springs kept the hot anions from pairing. So fast a quench leaves more disorder than a real glass has, and the composition may really crystallise or unmix.", "cell": "Number 1 of 6. One cell's values scatter about the glass's.", "atoms_in_the_cell": {"Hf": 6, "La": 2, "O": 70, "Ta": 22}, "structure": {"method": "A learned potential's quench, last relaxed in r²SCAN+rVV10 by our DFT code.", "cubic_cell_side_angstrom": 11.123, "positions_angstrom": {"Hf": [[2.91, 2.35, 9.83], [2.84, 2.1, 2.76], [0.98, 10.66, 2.2], [8.97, 4.5, 1.73], [8.01, 6.7, 4.4], [8.9, 9.89, 0.6]], "La": [[3.7, 8.87, 2.51], [10.08, 4.61, 5.94]], "O": [[4.7, 3.21, 2.91], [0.7, 8.25, 8.41], [2.14, 1.61, 4.61], [5.24, 8.33, 6.15], [1.74, 6.84, 1.93], [7.94, 6.34, 1.95], [5.29, 10.09, 3.87], [8.28, 4.55, 3.87], [7.94, 8.29, 8.09], [10.74, 5.53, 1.96], [6.08, 1.32, 8.81], [10.11, 2.48, 4.72], [7.89, 8.61, 4.93], [5.38, 6.46, 7.5], [1.1, 5.95, 10.29], [5.26, 7.36, 1.66], [3.56, 5.02, 0.95], [3.11, 7.94, 9.89], [2.87, 0.04, 2.64], [6.29, 4.11, 8.22], [7.58, 11.01, 10.67], [1.24, 1.27, 10.31], [3.53, 7.38, 4.3], [9.5, 2.49, 1.94], [3.26, 10.08, 5.97], [10.62, 11.08, 0.8], [3.39, 5.44, 8.67], [0.55, 3.72, 0.21], [1.0, 5.56, 7.56], [9.3, 4.57, 10.88], [8.38, 6.04, 6.13], [5.82, 3.53, 5.61], [3.4, 5.08, 5.98], [5.05, 9.53, 8.92], [3.85, 0.6, 9.83], [6.65, 10.04, 6.88], [1.11, 3.28, 6.07], [1.12, 8.92, 3.25], [1.45, 3.53, 8.95], [4.8, 10.08, 0.29], [9.9, 3.78, 8.19], [8.89, 10.98, 7.93], [8.76, 0.14, 5.14], [5.27, 1.02, 6.09], [3.33, 2.47, 0.77], [2.25, 10.29, 8.55], [0.74, 10.66, 6.02], [10.12, 6.82, 4.18], [9.85, 9.22, 10.03], [9.66, 1.86, 10.03], [9.93, 6.36, 9.05], [2.06, 9.78, 0.53], [7.85, 2.29, 7.06], [4.5, 3.65, 10.08], [5.98, 5.91, 4.43], [10.05, 8.47, 1.67], [2.71, 7.69, 7.05], [6.09, 5.12, 11.01], [5.84, 1.88, 0.48], [10.05, 8.82, 6.75], [1.05, 1.64, 1.87], [1.87, 3.98, 2.77], [8.47, 10.94, 2.34], [6.08, 7.08, 9.7], [10.89, 0.37, 3.69], [7.53, 8.5, 0.33], [10.87, 1.53, 7.21], [6.8, 3.96, 1.87], [3.69, 2.77, 7.76], [7.32, 2.05, 3.82]], "Ta": [[11.12, 7.42, 2.7], [5.84, 0.42, 10.48], [5.08, 10.31, 5.63], [4.51, 6.54, 5.54], [9.32, 1.64, 8.16], [1.69, 5.04, 1.3], [9.03, 1.19, 3.43], [6.47, 3.7, 3.86], [5.95, 2.41, 7.22], [3.27, 9.84, 10.23], [6.66, 6.92, 0.65], [8.49, 9.83, 6.25], [9.83, 8.15, 8.58], [2.32, 4.05, 7.22], [10.75, 4.66, 9.64], [2.01, 6.83, 8.78], [0.47, 1.36, 5.35], [5.04, 3.65, 0.9], [6.04, 8.28, 8.01], [5.28, 5.29, 9.17], [11.02, 1.78, 0.31], [1.79, 9.45, 7.01]]}}, "density": {"method": "The volume that VASP's r²SCAN+rVV10 gave after the learned potential's quench.", "known_error": "It was 4% from the measured density (root mean square) in 45 oxide glasses and dense films.", "g_per_cm3": 7.78}, "thermal_conductivity": {"method": "Calculated by the harmonic theory of Allen and Feldman, in r²SCAN+rVV10 without spin, by our plane-wave PAW DFT code. That relaxed the cell's atoms again at its volume, to 0.003 eV/Å, and found its force constants by perturbation theory, at 500 eV and Γ. They were interpolated to 4×4×4 wavevectors, with the long-ranged forces of the Born charges. A mode's diffusivity sums its couplings to the others by the heat flux, and we gave that sum's delta function a Gaussian's standard deviation of 1.1 meV, which is four spacings of the lower half of the modes. The modes have Bose–Einstein statistics, and the structure is frozen at every temperature. Anharmonicity, the long free paths of sound waves, any electrons' heat and a film's interfaces are left out.", "known_error": "It usually reads low, and it failed its check on films. For about 55 bulk oxide glasses at room temperature, it gave a median 0.8 of the measured value, and 0.65 to 1.1 for eight in ten. About a quarter of those were measured as diffusivities, which we multiplied by our own heat capacities. For 19 oxide and nitride films the median was 0.8 too, but that range was 0.5 to 1.6, and it predicted the changes between one laboratory's films no better than assuming none. In–Zn and In–Ga–Zn oxides read 0.45 to 0.75, and no oxide of Hf or Zr could be checked. Other temperatures are nearly unchecked, and the cold values can be much lower still, as Si₃N₄'s was at 100 K.", "cautions": ["Some of these results are doubtful; see the notes after them."], "at_300_k_w_per_m_k": 0.655, "along_x_y_and_z_at_300_k_w_per_m_k": [0.66, 0.729, 0.575], "by_temperature_w_per_m_k": {"100 K": 0.341, "150 K": 0.456, "200 K": 0.542, "250 K": 0.606, "300 K": 0.655, "400 K": 0.719, "500 K": 0.756, "600 K": 0.78}, "notes_on_the_results": {"cautions": ["In this cell, some interpolated modes away from Γ are imaginary, and are left out."]}}, "dielectric_response": {"method": "Perturbation theory in r²SCAN+rVV10 by our DFT code, on a shifted 2×2×2 mesh, with the ions' part from the harmonic modes at Γ. One soft mode can dominate that part in a cell.", "known_error": "These weren't themselves checked against measurements. In 356 oxide cells both constants were a median 2% above those of a method in VASP, whose static constant erred by about 25% against measured oxides. That one was 1.6 to 1.8 times too high for five of nine films with much La or Zr, and only 0.4 to 0.6 of the four highest measured constants, those of Nb₂O₅, SrTa₂O₆, LaLuO₃ and a bismuth borate.", "electronic_dielectric_constant": 4.28, "static_dielectric_constant": 22.9, "mean_born_charges_e": {"Hf": 5.49, "La": 4.62, "O": -2.49, "Ta": 6.02}}, "run_times": ["r²SCAN+rVV10 relaxation, perturbation theory with a field and Allen–Feldman sums in our DFT code (100 atoms): 648 s on 16 vCPUs (AMD EPYC)."]}